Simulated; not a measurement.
{"material": "ErSb on GaN(0001)", "family": "contacts to nitride semiconductors", "design": {"semiconductor": "GaN", "face": "(0001)", "contact": "ErSb"}, "name": "ErSb on GaN(0001)", "semiconductor": "GaN", "semiconductor_face": "(0001)", "contact": "ErSb", "contact_structure": "rock salt", "contact_space_group": "Fm-3m", "spin": "none, so any magnetic order is left out", "terminating_element": null, "segregated_element": null, "method": "Periodic cells of alternating semiconductor and contact, each with two interfaces and its own orientation of the contact, which takes the strain. The learned potential PET-MAD chose each cell's endings and arrangement. Our DFT code then relaxed all but the semiconductor's middle in r²SCAN (PAW, 480 eV). That build's own runs of the bulk crystals set its energies and levels against tables of the crystals' lattices, energies of formation and HSE06 band edges. A barrier joins r²SCAN's Fermi level to the bulk's HSE06 band edges through the electrostatic potential in that middle, with spin–orbit coupling in the valence edge. It is the named face's, and the interface energy is the mean of that face's and the opposite one's. The interface energy is against the bulk semiconductor and the strained contact, whose strain energy is the learned potential's, at the chemical potentials given, which are in the middle of any range that is left free, and against the pure element for any added atoms. That with no reservoir has each cell at the potentials that favour it least, of those that the two crystals allow. A relaxation has settled once its forces are under 0.12 eV/Å and the next step promises under 0.03 eV, or once they are under 0.35 eV/Å and two steps have gained under 0.03 eV.", "check_against_measurements": {"summary": "This method failed its comparison with measurements on such contacts. Against published electron barriers of 13 contacts on GaN and AlN, it was 1.16 eV off (root mean square), though studies of n-type and p-type layers differ by more than that among themselves. Within one study, the difference between two contacts was 1.00 eV off, which is worse than the 0.42 eV of predicting none. AlGaN₂, BN, most compounds and interface energies are unchecked. That comparison came before the search was made to favour stoichiometric faces, and a rerun of most of its cases was still worse than predicting none. The calculated gaps of GaN and AlN are 3.15 and 5.61 eV, against a measured 3.43 (Liu et al., MRS Proceedings) and 6.02 (Physical Review B 82, 075208, 2010). So these values are this method's, and aren't known to be a real contact's.", "properties": {}}, "notes": ["with one cell, the barrier is that of the arrangement found, and another search could give a different one", "on this polar face the barrier is rough, as the potential's slope in the semiconductor's middle is followed in a straight line to the face", "the 4f electrons of Er are held in the core, as for a trivalent atom", "every interface is clean and at 0 K; the search lets the outer 3 to 4 Å of each crystal mix, which for a reactive metal can take up most or all of the contact, as that may be only 11 Å thick", "the search is short and can miss the lowest arrangement, and the barriers have no image lowering or band bending", "the k-mesh is shifted to leave out the zone's centre, so states at a band's very edge aren't sampled; a negative barrier means that the Fermi level lies in the band, and its size is rough", "VASP supplied the band edges' small steps from the k-mesh to the true extrema, and the spin–orbit shift", "the learned potential was given Y in place of Er", "in choosing the cells, any more or less N than a stoichiometric face has was priced at whichever end of the semiconductor's range of chemical potentials favours it least", "the search could add or remove outer atoms, so the element that meets the contact needn't be the one that usually ends this face"], "electron_barrier_eV": 0.6, "hole_barrier_eV": 2.56, "hse06_band_gap_eV": 3.15, "interface_energy_J_per_m2": 0.59, "interface_energy_with_no_reservoir_J_per_m2": 1.79, "values_are": "means over the cells", "cells_without_a_result": 0, "barrier_standard_error_eV": 0.27, "barrier_standard_error_is": "from the 0.27 eV by which such a contact's cells usually scatter", "chemical_potentials_against_the_elements_eV": {"Ga": -0.65, "N": -0.65, "Er": -1.32, "Sb": -1.32}, "cells": [{"contact_face": "(111)", "contact_strains_percent": [-2.8, -2.8], "area_angstrom2": 61.6, "formula": "Er17Ga59N63Sb12", "electron_barrier_eV": 0.6, "hole_barrier_eV": 2.56, "interface_energy_J_per_m2": 0.59, "rough_electron_barrier_at_the_opposite_face_eV": 0.26, "k_mesh": [4, 4, 1], "largest_force_eV_per_angstrom": 0.09, "relaxation_settled": true, "thickest_mixed_layer_angstrom": 1.0, "contact_atoms": 29, "contact_atoms_over_3.6_angstrom_from_the_semiconductors": 18, "structure_from_the_learned_potential": {"lattice_angstrom": [[-1.594, 8.284, 0.0], [-6.377, -5.523, 0.0], [-2.57, -2.13, 35.605]], "species": ["Sb", "Sb", "Sb", "Sb", "Er", "Er", "Er", "Er", "N", "N", "N", "N", "N", "N", "N", "Er", "Ga", "Ga", "Ga", "Ga", "Ga", "Ga", "N", "N", "N", "N", "N", "N", "N", "Ga", "Ga", "Ga", "Ga", "Ga", "Ga", "Ga", "N", "N", "N", "N", "N", "N", "N", "Ga", "Ga", "Ga", "Ga", "Ga", "Ga", "Ga", "N", "N", "N", "N", "N", "N", "N", "Ga", "Ga", "Ga", "Ga", "Ga", "Ga", "Ga", "N", "N", "N", "N", "N", "N", "N", "Ga", "Ga", "Ga", "Ga", "Ga", "Ga", "Ga", "N", "N", "N", "N", "N", "N", "N", "Ga", "Ga", "Ga", "Ga", "Ga", "Ga", "Ga", "N", "N", "N", "N", "N", "N", "N", "Ga", "Ga", "Ga", "Ga", "Ga", "Ga", "Ga", "N", "Ga", "Ga", "Ga", "N", "N", "N", "N", "N", "N", "Ga", "Ga", "Ga", "Ga", "Ga", "Ga", "Ga", "N", "N", "N", "N", "Ga", "N", "N", "N", "Er", "Er", "Er", "Er", "Sb", "Sb", "Sb", "Sb", "Er", "Er", "Er", "Er", "Sb", "Sb", "Sb", "Sb", "Er", "Er", "Er", "Er"], "cartesian_positions_angstrom": [[-4.454, 3.57, -14.582], [-3.924, -0.528, -14.591], [-0.541, 1.952, -14.526], [-1.476, 6.224, -14.428], [-6.687, 2.9, -12.697], [-6.226, -1.28, -12.698], [-4.17, 5.962, -12.673], [-2.933, 1.722, -12.627], [-4.559, -2.616, -11.236], [-1.809, 2.904, -11.0], [-7.877, 2.637, -10.836], [-4.839, 2.71, -10.846], [-6.328, -0.096, -10.762], [-3.085, 0.148, -10.802], [-3.23, 5.596, -10.694], [-6.355, -3.557, -10.137], [-4.616, -0.849, -10.149], [-1.67, 4.659, -10.135], [-4.775, 4.563, -10.133], [-1.538, -0.846, -10.086], [-6.347, 1.714, -10.035], [-3.253, 1.937, -9.941], [-4.748, -0.94, -8.19], [-1.595, 4.586, -8.168], [-4.815, 4.594, -8.179], [-1.578, -0.896, -8.135], [-6.375, 1.819, -8.109], [-3.193, 1.868, -8.058], [-6.378, -3.672, -7.947], [-3.191, 5.528, -7.511], [-6.367, -0.032, -7.493], [-3.173, -0.007, -7.462], [-4.813, 2.776, -7.441], [-1.589, 8.276, -7.422], [-4.766, -2.751, -7.423], [-1.593, 2.788, -7.395], [-4.764, -2.751, -5.497], [-6.37, -0.012, -5.542], [-3.189, 0.002, -5.524], [-4.79, 2.767, -5.511], [0.002, -0.016, -5.49], [-1.604, 2.774, -5.476], [-3.19, 5.521, -5.552], [-6.372, -3.683, -4.867], [-1.596, 4.616, -4.862], [-4.779, -0.914, -4.858], [-6.375, 1.829, -4.861], [-1.598, -0.927, -4.865], [-3.194, 1.842, -4.858], [-4.771, 4.606, -4.858], [-6.377, -3.682, -2.917], [-1.594, 4.602, -2.917], [-4.783, -0.92, -2.917], [-6.377, 1.841, -2.917], [-1.594, -0.92, -2.917], [-3.188, 1.841, -2.917], [-4.783, 4.602, -2.917], [-4.783, -2.761, -2.277], [-6.377, 0.0, -2.277], [-3.188, 0.0, -2.277], [-4.783, 2.761, -2.277], [0.0, 0.0, -2.277], [-1.594, 2.761, -2.277], [-3.188, 5.522, -2.277], [-4.783, -2.761, -0.32], [-6.377, 0.0, -0.32], [-3.188, 0.0, -0.32], [-4.783, 2.761, -0.32], [0.0, 0.0, -0.32], [-1.594, 2.761, -0.32], [-3.188, 5.522, -0.32], [-6.377, -3.682, 0.32], [-1.594, 4.602, 0.32], [-4.783, -0.92, 0.32], [-6.377, 1.841, 0.32], [-1.594, -0.92, 0.32], [-3.188, 1.841, 0.32], [-4.783, 4.602, 0.32], [-6.377, -3.682, 2.277], [-1.594, 4.602, 2.277], [-4.783, -0.92, 2.277], [-6.377, 1.841, 2.277], [-1.594, -0.92, 2.277], [-3.188, 1.841, 2.277], [-4.783, 4.602, 2.277], [-4.783, -2.761, 2.917], [-6.377, 0.0, 2.917], [-3.188, 0.0, 2.917], [-4.783, 2.761, 2.917], [0.0, 0.0, 2.917], [-1.594, 2.761, 2.917], [-3.188, 5.522, 2.917], [-4.784, -2.756, 4.903], [-6.361, -0.002, 4.89], [-3.19, -0.001, 4.871], [-4.779, 2.757, 4.904], [-0.006, -0.004, 4.903], [-1.605, 2.746, 4.889], [-3.198, 5.537, 4.89], [-6.379, -3.68, 5.486], [-1.595, 4.601, 5.437], [-4.756, -0.91, 5.511], [-6.379, 1.839, 5.487], [-1.619, -0.903, 5.511], [-3.193, 1.811, 5.511], [-4.782, 4.602, 5.486], [-1.596, 4.6, 7.383], [-0.036, -0.02, 8.023], [-4.749, 2.743, 8.022], [-4.788, -2.725, 8.024], [-4.724, -0.9, 7.504], [-1.647, -0.881, 7.505], [-3.2, 1.775, 7.505], [-6.379, 1.83, 7.501], [-4.777, 4.605, 7.5], [-6.387, -3.678, 7.496], [-6.372, -0.065, 7.997], [-3.14, 5.559, 7.998], [-1.654, 2.784, 7.999], [-3.192, -0.002, 8.386], [-4.744, 4.658, 10.218], [-6.354, 1.776, 10.209], [-6.451, -3.673, 10.229], [-6.444, -0.028, 9.946], [-3.135, 5.477, 9.945], [-1.588, 2.831, 9.947], [-3.19, -0.001, 10.416], [-1.596, 4.602, 10.625], [-4.79, 2.79, 10.12], [-4.811, -2.782, 10.113], [-7.947, 2.75, 10.115], [-4.999, -0.883, 11.418], [-3.05, 2.003, 11.42], [-1.524, -1.126, 11.415], [-6.381, 3.673, 12.425], [-1.59, 4.593, 13.33], [-3.69, -2.287, 13.719], [-0.958, 0.683, 13.737], [-4.911, 1.577, 13.726], [-3.202, 0.001, 15.636], [-6.294, -2.648, 15.475], [-3.908, 4.019, 15.478], [-7.307, 1.356, 15.486], [-2.292, 2.317, 17.355], [-5.626, -0.428, 17.394], [-3.237, 6.392, 17.356], [-6.358, 3.646, 17.304], [-4.022, -2.372, 19.206], [-0.762, 0.434, 19.189], [-4.672, 1.835, 19.193], [-1.663, 4.65, 19.22]]}, "structure_relaxed_in_r2scan": {"lattice_angstrom": [[-1.594, 8.284, 0.0], [-6.377, -5.523, 0.0], [-2.318, -2.27, 35.333]], "species": ["Sb", "Sb", "Sb", "Sb", "Er", "Er", "Er", "Er", "N", "N", "N", "N", "N", "N", "N", "Er", "Ga", "Ga", "Ga", "Ga", "Ga", "Ga", "N", "N", "N", "N", "N", "N", "N", "Ga", "Ga", "Ga", "Ga", "Ga", "Ga", "Ga", "N", "N", "N", "N", "N", "N", "N", "Ga", "Ga", "Ga", "Ga", "Ga", "Ga", "Ga", "N", "N", "N", "N", "N", "N", "N", "Ga", "Ga", "Ga", "Ga", "Ga", "Ga", "Ga", "N", "N", "N", "N", "N", "N", "N", "Ga", "Ga", "Ga", "Ga", "Ga", "Ga", "Ga", "N", "N", "N", "N", "N", "N", "N", "Ga", "Ga", "Ga", "Ga", "Ga", "Ga", "Ga", "N", "N", "N", "N", "N", "N", "N", "Ga", "Ga", "Ga", "Ga", "Ga", "Ga", "Ga", "N", "Ga", "Ga", "Ga", "N", "N", "N", "N", "N", "N", "Ga", "Ga", "Ga", "Ga", "Ga", "Ga", "Ga", "N", "N", "N", "N", "Ga", "N", "N", "N", "Er", "Er", "Er", "Er", "Sb", "Sb", "Sb", "Sb", "Er", "Er", "Er", "Er", "Sb", "Sb", "Sb", "Sb", "Er", "Er", "Er", "Er"], "cartesian_positions_angstrom": [[-4.524, 3.582, -14.501], [-3.938, -0.516, -14.478], [-0.606, 1.994, -14.425], [-1.532, 6.227, -14.332], [-6.781, 2.929, -12.72], [-6.22, -1.228, -12.705], [-4.183, 5.947, -12.658], [-3.006, 1.772, -12.602], [-4.568, -2.624, -11.17], [-1.833, 2.885, -10.939], [-7.878, 2.65, -10.807], [-4.839, 2.704, -10.812], [-6.336, -0.106, -10.744], [-3.093, 0.156, -10.772], [-3.244, 5.596, -10.674], [-6.373, -3.558, -10.181], [-4.624, -0.862, -10.156], [-1.676, 4.655, -10.145], [-4.788, 4.555, -10.131], [-1.549, -0.846, -10.092], [-6.349, 1.717, -10.053], [-3.258, 1.928, -9.925], [-4.75, -0.937, -8.168], [-1.6, 4.593, -8.148], [-4.811, 4.589, -8.153], [-1.583, -0.898, -8.116], [-6.376, 1.817, -8.101], [-3.196, 1.863, -8.032], [-6.378, -3.671, -7.987], [-3.194, 5.528, -7.517], [-6.369, -0.031, -7.501], [-3.178, -0.009, -7.462], [-4.816, 2.77, -7.442], [-1.588, 8.278, -7.444], [-4.77, -2.754, -7.441], [-1.59, 2.786, -7.413], [-4.77, -2.754, -5.497], [-6.373, -0.011, -5.534], [-3.19, 0.0, -5.512], [-4.791, 2.766, -5.501], [0.002, -0.011, -5.493], [-1.6, 2.769, -5.478], [-3.191, 5.522, -5.543], [-6.372, -3.684, -4.872], [-1.597, 4.612, -4.87], [-4.783, -0.917, -4.865], [-6.378, 1.829, -4.869], [-1.597, -0.926, -4.872], [-3.194, 1.842, -4.866], [-4.775, 4.607, -4.865], [-6.377, -3.682, -2.917], [-1.594, 4.602, -2.917], [-4.783, -0.92, -2.917], [-6.377, 1.841, -2.917], [-1.594, -0.92, -2.917], [-3.188, 1.841, -2.917], [-4.783, 4.602, -2.917], [-4.783, -2.761, -2.277], [-6.377, 0.0, -2.277], [-3.188, 0.0, -2.277], [-4.783, 2.761, -2.277], [0.0, 0.0, -2.277], [-1.594, 2.761, -2.277], [-3.188, 5.522, -2.277], [-4.783, -2.761, -0.32], [-6.377, 0.0, -0.32], [-3.188, 0.0, -0.32], [-4.783, 2.761, -0.32], [0.0, 0.0, -0.32], [-1.594, 2.761, -0.32], [-3.188, 5.522, -0.32], [-6.377, -3.682, 0.32], [-1.594, 4.602, 0.32], [-4.783, -0.92, 0.32], [-6.377, 1.841, 0.32], [-1.594, -0.92, 0.32], [-3.188, 1.841, 0.32], [-4.783, 4.602, 0.32], [-6.377, -3.682, 2.277], [-1.594, 4.602, 2.277], [-4.783, -0.92, 2.277], [-6.377, 1.841, 2.277], [-1.594, -0.92, 2.277], [-3.188, 1.841, 2.277], [-4.783, 4.602, 2.277], [-4.783, -2.761, 2.917], [-6.377, 0.0, 2.917], [-3.188, 0.0, 2.917], [-4.783, 2.761, 2.917], [0.0, 0.0, 2.917], [-1.594, 2.761, 2.917], [-3.188, 5.522, 2.917], [-4.78, -2.759, 4.87], [-6.365, -0.005, 4.864], [-3.186, 0.005, 4.862], [-4.774, 2.76, 4.871], [-0.004, -0.006, 4.872], [-1.606, 2.748, 4.868], [-3.196, 5.533, 4.868], [-6.377, -3.681, 5.494], [-1.597, 4.599, 5.469], [-4.76, -0.914, 5.52], [-6.37, 1.84, 5.497], [-1.612, -0.909, 5.529], [-3.199, 1.822, 5.544], [-4.784, 4.598, 5.512], [-1.6, 4.594, 7.397], [-0.0, -0.02, 8.049], [-4.792, 2.758, 8.136], [-4.796, -2.727, 8.065], [-4.739, -0.9, 7.471], [-1.628, -0.904, 7.49], [-3.211, 1.809, 7.515], [-6.366, 1.839, 7.441], [-4.791, 4.603, 7.471], [-6.38, -3.678, 7.443], [-6.373, -0.023, 8.031], [-3.165, 5.528, 8.053], [-1.618, 2.767, 8.047], [-3.191, -0.004, 8.331], [-4.774, 4.692, 10.457], [-6.4, 1.68, 10.647], [-6.392, -3.729, 10.391], [-6.422, -0.054, 9.913], [-3.134, 5.426, 9.982], [-1.527, 2.785, 9.974], [-3.179, -0.01, 10.325], [-1.554, 4.571, 10.65], [-4.834, 2.821, 10.116], [-4.817, -2.737, 10.046], [-7.931, 2.739, 9.971], [-4.956, -0.889, 11.36], [-3.106, 1.972, 11.265], [-1.451, -1.064, 11.265], [-6.205, 3.411, 12.618], [-1.406, 4.496, 13.34], [-3.506, -2.401, 13.59], [-0.831, 0.593, 13.692], [-4.591, 1.492, 13.855], [-2.984, -0.167, 15.592], [-6.119, -2.746, 15.376], [-3.679, 3.954, 15.419], [-7.09, 1.236, 15.443], [-2.097, 2.206, 17.263], [-5.414, -0.558, 17.297], [-3.01, 6.277, 17.297], [-6.164, 3.548, 17.2], [-3.817, -2.482, 19.046], [-0.564, 0.334, 19.019], [-4.49, 1.735, 19.02], [-1.444, 4.51, 19.078]]}}], "notes_on_the_results": {"notes": ["the search could add or remove atoms at the chemical potentials given, as if from a reservoir, and the interface energy includes what that gained; had the two crystals been their only source, with pure elements left over, the same cells would give 1.79 J/m², or less if those elements reacted in turn", "the bulk lattices, and any relaxation that isn't's, with its printed forces, are from older builds, which hold a lanthanide's 4f shell in the core by other PAW files: pslibrary's, with an added f projector"]}, "run_times": ["structure search with the learned potential PET-MAD (151 atoms): 1,041 s on 16 vCPUs (AMD EPYC).", "r²SCAN relaxation in our DFT code (151 atoms): 305 s on 16 vCPUs (AMD EPYC).", "r²SCAN single point of a contact's cell in our DFT code (151 atoms): 232 s on 32 vCPUs (Intel Xeon).", "r²SCAN single point of the bulk semiconductor in our DFT code (4 atoms): 3 s on 16 vCPUs (AMD EPYC).", "r²SCAN single points of the bulk references in our DFT code, 3 runs (2 to 4 atoms): 3 to 4 s each on 8 vCPUs (AMD EPYC).", "r²SCAN single points of the bulk references in our DFT code, 3 runs (2 to 4 atoms): 5 to 7 s each on 16 vCPUs (AMD EPYC, Intel Xeon)."]}